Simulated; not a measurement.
{"formula": "NaCo2InF8", "space_group": "Cmmm", "property": "orbital make-up of the electronic states", "method": {"name": "r²SCAN+U (U = 2.3 eV on Co), with Löwdin's projections of the states", "program": "our DFT code", "known_error": "In our tests on eleven compounds of Cr to Ni, VASP's U, which acts on other orbitals than our DFT code's, gave the d states 1 to 9 points more of the valence edge, in one made the lowest empty state another band's, and moved the d states' centre up by up to 0.4 eV and the anion's p down by up to 0.6 in the five where those were compared, while another choice of orbitals often changes a share by 10 to 60% of itself."}, "notes": ["Our DFT code projects the states on free atoms' orbitals, made orthogonal by Löwdin's method, and our own script averages over energy, so counts and shares are approximate.", "A shell's centre is the mean energy of the middle 80% of its filled states, over all its element's atoms, and its marks are the means around their 10% and 90% points. Its count includes its share of the bonds, so a formally empty shell has one too.", "What a shell has below the lowest energy that is counted, as in the 2s bands of N, O and F, is left out, so its count can be short.", "Energies are from the valence-band top, and states are counted down to −12 eV, or −17 for In 5s. A shell may have gaps between its marks, so its centre is a mean and needn't be a level. Weight in a distant band can pull a mark far out, and the centre too.", "The U lowers the filled states of the shell that it acts on and raises the empty ones, so these figures depend on its size.", "The shares of the highest filled and the lowest empty state are means over any states that are degenerate with them. Those within 0.3 eV can differ, since a flatter band nearby can outweigh that state.", "These states are calculated without spin–orbit coupling, which would split In 5p.", "The remaining notes are on the crystal's structure and ground state.", "In our tests on five chlorides and bromides, the gap in r²SCAN with a U was up to 1.5 eV too narrow. We have tested no fluoride, whose gap may be several eV too narrow.", "r²SCAN+U can choose the wrong magnetic order, or give one to a crystal that really has none."], "caution": "Some of these results are doubtful; see the notes after them.", "structure": {"cell": {"a": 6.861, "b": 6.886, "c": 6.52}, "sites": [["Na", "2a", 0, 0, 0], ["Co", "4l", 0, 0.5, 0.2423], ["In", "2d", 0, 0, 0.5], ["F", "4i", 0, 0.3178, 0], ["F", "4j", 0, 0.3085, 0.5], ["F", "8o", 0.2051, 0, 0.268]], "relaxed_in": "r²SCAN+U (U = 2.3 eV on Co)", "starting_structure": "a calculated one from the Alexandria database"}, "values": {"filled_shells": {"Co 3d": {"electrons_per_atom": 7.1, "centre_eV": -2.13, "lower_mark_eV": -5.1, "upper_mark_eV": -0.1}, "In 5s": {"electrons_per_atom": 0.4, "centre_eV": -6.73, "lower_mark_eV": -7.1, "upper_mark_eV": -4.4}, "In 5p": {"electrons_per_atom": 0.5, "centre_eV": -5.08, "lower_mark_eV": -6.0, "upper_mark_eV": -3.3}, "F 2p": {"electrons_per_atom": 5.7, "centre_eV": -3.85, "lower_mark_eV": -5.6, "upper_mark_eV": -2.1}}, "shares_within_0.3_eV_of_the_valence_band_top_percent": {"Co 3d": 86, "F 2p": 13, "the rest": 1}, "shares_within_0.3_eV_of_the_conduction_band_bottom_percent": {"In 5s": 36, "F 2p": 9, "In 5p": 1, "Co 3d": 1, "the rest": 52}, "shares_of_the_highest_filled_state_percent": {"Co 3d": 83, "F 2p": 17}, "shares_of_the_lowest_empty_state_percent": {"In 5s": 35, "F 2p": 7, "Co 3d": 1, "the rest": 58}}, "ground_state": {"method": "r²SCAN+U", "program": "our DFT code", "energy_above_hull_meV_per_atom": 23, "magnetic_order": "antiferromagnetic"}, "notes_on_the_results": {"notes": ["The rest of the states lies in shells that aren't named, such as most elements' outer s, or in no orbital, as between the atoms. At the conduction-band bottom it is so large that the named shells are a poor description. Most metals' empty p shells aren't projected on, so their neighbours' counts and shares take in part of that weight.", "The remaining notes are on the crystal's structure and ground state.", "The electrons with a U may settle in several states, and this is the lowest that a search found in this cell."]}, "run_times": {"this_property": ["Our DFT code, r²SCAN+U single point with density of states (12 atoms, 100 k-points, 1,296-point k-mesh for the density of states, spin-polarised): 58 s on 16 vCPUs (Intel Xeon)."]}}